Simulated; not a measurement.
{"formula": "C2H8B2F6LiNO", "space_group": "Cmcm", "property": "large polarons", "method": {"name": "r²SCAN+rVV10, by Fröhlich's model and Feynman's solution of it, from the band masses, the Born charges and the vibrations at Γ, with the response to a field in r²SCAN", "program": "dft", "known_error": "In our tests on six simple semiconductors and halides, the electrons' coupling lay within 20% of the value that follows from measurements in five (listed by Devreese, arXiv:cond-mat/0004497) and was half of it in CuCl (whose measured phonon we took from memory), and holes, edges of d or f bands and compounds of Pb, Bi or Po weren't tested."}, "notes": ["Masses are in electron masses, at the polar phonons' energy from each band edge, and α is the Fröhlich coupling. The model leaves out short-range forces, which can trap a carrier whatever its α.", "The remaining notes are on the crystal's structure and ground state.", "The gap in r²SCAN+rVV10 is typically 20 to 30% too narrow, by our tests."], "caution": "Some of these results are doubtful; see the notes after them.", "structure": {"cell": {"a": 8.963, "b": 11.374, "c": 7.402}, "sites": [["Li", "4a", 0, 0, 0], ["B", "8g", 0.1478, 0.1831, 0.25], ["C", "8f", 0, 0.3382, 0.087], ["O", "4c", 0, 0.9167, 0.25], ["N", "4c", 0, 0.2607, 0.25], ["H", "8f", 0, 0.2845, 0.5342], ["H", "8g", 0.0859, 0.8648, 0.25], ["H", "16h", 0.0998, 0.3928, 0.0886], ["F", "8g", 0.2286, 0.7571, 0.25], ["F", "16h", 0.1508, 0.1126, 0.0953]], "relaxed_in": "r²SCAN+rVV10", "starting_structure": "a measured one from the Crystallography Open Database"}, "values": {"electron_frohlich_coupling": 3.16, "electron_polaron_binding_meV": 224, "electron_polaron_mass_m_e": 2.1, "hole_frohlich_coupling": 6.93, "hole_polaron_binding_meV": null, "hole_polaron_mass_m_e": null, "mean_longitudinal_polar_phonon_meV": 68}, "ground_state": {"method": "r²SCAN+rVV10", "program": "dft", "energy_above_hull_meV_per_atom": 86, "magnetic_order": "none"}, "notes_on_the_results": {"notes": ["ε∞ is 1.96 and ε₀ is 3.26, and 1/ε∞ − 1/ε₀, as a mean over directions, is 0.200. The longitudinal polar modes that screen most lie between 25 and 146 meV. One mean stands for them only roughly.", "Electrons, at Γ: the conductivity mass is 1.1, and α uses ⟨√m⟩² = 1.1. Summed over the polar modes, α is 3.16, and with a mean phonon of 68 meV the length √(ħ/2mω) is 7.2 Å. The polaron is bound by 224 meV, and its mass is 2.1.", "Holes, at Γ: the conductivity mass is 4.6, and α uses ⟨√m⟩² = 5.6. Summed over the polar modes, α is 6.93, and with a mean phonon of 69 meV the length √(ħ/2mω) is 3.2 Å. The polaron is bound by 550 meV, and its mass is 260. With the band's anisotropy, the coupling is taken to add to the polaron's mass as α = 8.83 would in a round band. By direction and band, the masses run from about 2.9 to 27 or more, so one mass stands for them only roughly. The polaron's binding and mass count as no value, since so strongly coupled a carrier may well trap itself and hop, which a large polaron's model doesn't describe."]}, "run_times": {"this_property": ["r²SCAN+rVV10 finite-difference Γ-point phonons with their ground state (42 atoms, 36 k-points): 4.5 min on 16 vCPUs (Intel Xeon).", "r²SCAN DFPT permittivity and Born charges with their ground state (42 atoms, 36 k-points, further k-points of its own for the field's response): 14 s on 16 vCPUs (AMD EPYC).", "r²SCAN+rVV10 single point with band energies (42 atoms, 36 k-points, bands at 56 k-points): 14 s on 16 vCPUs (Intel Xeon).", "Together these used 79 vCPU-minutes."]}}